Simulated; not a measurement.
{"formula": "MgCd2O3", "space_group": "P-3m1", "property": "orbital make-up of the electronic states", "method": {"name": "r²SCAN, with Löwdin's projections of the states", "program": "our DFT code", "known_error": "In our tests on 61 crystals, our DFT code and VASP agreed within 0.05 eV on a centre and 1 point on a share nine times in ten, but another choice of orbitals often changes a share by 10 to 60% of itself, and typically moves a centre by 0.1 eV, or by 0.3 for an early metal's d and 0.7 for a metal's p."}, "notes": ["Our DFT code projects the states on free atoms' orbitals, made orthogonal by Löwdin's method, and our own script averages over energy, so counts and shares are approximate.", "A shell's centre is the mean energy of the middle 80% of its filled states, over all its element's atoms, and its marks are the means around their 10% and 90% points. Its count includes its share of the bonds, so a formally empty shell has one too.", "What a shell has below the lowest energy that is counted, as in the 2s bands of N, O and F, is left out, so its count can be short.", "In our tests against measurement (in arXiv:1505.05245 and arXiv:2007.11150), r²SCAN put the d states of Zn and Cd 1.6 to 3.2 eV too high.", "Energies are from the valence-band top, and states are counted down to −12 eV, or −17 for Cd 4d. A shell may have gaps between its marks, so its centre is a mean and needn't be a level. Weight in a distant band can pull a mark far out, and the centre too.", "The shares of the highest filled and the lowest empty state are means over any states that are degenerate with them. Those within 0.3 eV can differ, since a flatter band nearby can outweigh that state.", "The remaining notes are on the crystal's structure and ground state.", "The gap of an oxide of Zn, Cd, In or tetravalent Sn in r²SCAN is often half the real one."], "caution": "Some of these results are doubtful; see the notes after them.", "structure": {"cell": {"a": 3.197, "c": 8.001}, "sites": [["Mg", "1a", 0, 0, 0], ["Cd", "2d", "1/3", "2/3", 0.3234], ["O", "1b", 0, 0, 0.5], ["O", "2d", "1/3", "2/3", 0.858]], "relaxed_in": "r²SCAN", "starting_structure": "a calculated one from the Open Quantum Materials Database"}, "values": {"filled_shells": {"Cd 4d": {"electrons_per_atom": 9.9, "centre_eV": -6.69, "lower_mark_eV": -7.3, "upper_mark_eV": -5.1}, "O 2p": {"electrons_per_atom": 5.4, "centre_eV": -2.01, "lower_mark_eV": -5.0, "upper_mark_eV": -0.4}}, "shares_within_0.3_eV_of_the_valence_band_top_percent": {"O 2p": 88, "Cd 4d": 11, "the rest": 2}, "shares_within_0.3_eV_of_the_conduction_band_bottom_percent": {"O 2p": 16, "the rest": 84}, "shares_of_the_highest_filled_state_percent": {"O 2p": 86, "Cd 4d": 12, "the rest": 1}, "shares_of_the_lowest_empty_state_percent": {"O 2p": 10, "the rest": 90}}, "ground_state": {"method": "r²SCAN", "program": "our DFT code", "energy_above_hull_meV_per_atom": 52, "magnetic_order": "none"}, "notes_on_the_results": {"notes": ["The rest of the states lies in shells that aren't named, such as most elements' outer s, or in no orbital, as between the atoms. At the conduction-band bottom it is so large that the named shells are a poor description. Most metals' empty p shells aren't projected on, so their neighbours' counts and shares take in part of that weight."]}, "run_times": {"this_property": ["Our DFT code, r²SCAN single point with density of states (6 atoms, 243 k-points, 2,800-point k-mesh for the density of states): 11 s on 4 vCPUs (AMD EPYC)."]}}